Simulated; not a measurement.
{"formula": "LaRuSiN", "space_group": "P4/nmm", "property": "relaxed structure and formation energy", "method": {"name": "r²SCAN", "program": "dft", "known_error": "On compounds other than oxides and halides in our tests, it missed measured formation enthalpies by 0.06 eV per atom and volumes by 1.6% on average. Its competing phases and elements may have used one too. Put on one zero, their energies agreed within 0.13 meV per atom in nine of ten, but about one magnetic run in fifty ended in another state."}, "notes": ["A learned potential took the relaxation's first steps, and DFT finished it. No distortion of lower symmetry was looked for, except any that an order of spins or orbitals brings, so the crystal may be unstable against one.", "The hull is built from a list of measured and predicted phases of these elements, in the same method. Most of those were relaxed by a learned potential and then loosely by DFT, which in a few left the potential's cell as it was.", "In our tests the cohesive energies of 22 transition metals missed by 0.4 eV per atom on average, and a compound carries its elements' errors in proportion.", "The states at the Fermi level are averaged over about 0.1 eV.", "The formation energy is relative to double hcp La, hcp Ru, diamond Si and N₂ molecules.", "Our list of phases has no other structure of this formula, so none was compared."], "values": {"formation_energy_eV_per_atom": -1.224, "energy_above_hull_meV_per_atom": 0, "cohesive_energy_eV_per_atom": 6.14, "band_gap_eV": 0.0, "states_at_fermi_level_per_eV_per_atom": 0.22, "unenhanced_sommerfeld_coefficient_mJ_per_K2_per_mol_of_atoms": 0.53, "density_g_per_cm3": 7.04, "volume_Å3_per_atom": 16.63, "magnetic_order": "none", "dimensions_of_bonding": 3, "is_polar": false, "nearest_neighbours_Å": {"Si–N": 1.77, "Ru–Si": 2.35, "La–N": 2.41}, "neighbours": {"La": "5 N (1 at 2.41 and 4 at 2.87 Å), 4 Si at 3.26 Å, 4 Ru at 3.42 Å and 4 La at 3.88 Å", "Ru": "4 Si at 2.35 Å, 4 Ru at 2.86 Å and 4 La at 3.42 Å", "Si": "1 N at 1.77 Å, 4 Ru at 2.35 Å and 4 La at 3.26 Å", "N": "1 Si at 1.77 Å and 5 La (1 at 2.41 and 4 at 2.87 Å) [NSiLa₅ octahedron, uneven bonds, angles 86 to 94°]"}, "shortest_distances_of_other_pairs_Å": {"Si–Si": 3.73}, "lowest_mixture_of_other_formulas": [{"formula": "LaRu2Si2", "space_group": "I4/mmm", "share_of_atoms": 0.455, "formation_energy_eV_per_atom": -0.944, "structure_is_from": "the Materials Project"}, {"formula": "La5Si3N9", "space_group": "Cmce", "share_of_atoms": 0.386, "formation_energy_eV_per_atom": -1.586, "structure_is_from": "the Materials Project"}, {"formula": "LaN", "space_group": "I4mm", "share_of_atoms": 0.091, "formation_energy_eV_per_atom": -1.531, "structure_is_from": "our own calculations"}, {"formula": "Ru", "share_of_atoms": 0.068}], "energy_above_that_mixture_meV_per_atom": -43}, "structure": {"origin_choice": 2, "cell": {"a": 4.042, "c": 8.143}, "sites": [["La", "2c", 0.25, 0.25, 0.3389], ["Ru", "2a", 0.75, 0.25, 0], ["Si", "2c", 0.25, 0.25, 0.8525], ["N", "2c", 0.25, 0.25, 0.6346]], "relaxed_in": "r²SCAN", "before_relaxation": {"source": "a calculated one from the Alexandria database", "space_group": "P4/nmm", "origin_choice": 2, "cell": {"a": 4.054, "c": 8.184}, "sites": [["La", "2c", 0.25, 0.25, 0.3392], ["Ru", "2a", 0.75, 0.25, 0], ["Si", "2c", 0.25, 0.25, 0.85], ["N", "2c", 0.25, 0.25, 0.6325]]}}, "notes_on_the_results": {"notes": ["Through its 5 N, La shares edges with 8 La, and corners with 4 La (La–N–La 171°). That count leaves out Ru and Si.", "The LaN in the mixture lies 12 meV per atom below a measured form, which is in space group Fm-3m (COD 1537959).", "The relaxed crystal is itself among the listed phases, one from Alexandria.", "No lower state came from starting with parallel spins. The first, coarse run had moments, which died in the relaxation.", "Its electrons could fill whole bands, but these overlap the next by at least 0.76 eV."]}, "run_times": {"relaxation_and_ground_state": ["The learned potential PET-MAD, first guess at the structure, which DFT may not use (8 atoms): 10 s on 4 vCPUs (AMD EPYC).", "r²SCAN single point, 5 runs (8 atoms): from 9 s (216 k-points, light settings) to 15 s (648 k-points) on 4 vCPUs (AMD EPYC), summing to 63 s.", "r²SCAN relaxation, 3 runs (8 atoms): from 12 s to 19 s (both of those: 294 k-points, spin-polarised, 6 steps) on 16 vCPUs (AMD EPYC), summing to 45 s.", "r²SCAN single point with band energies (8 atoms, 384 k-points, bands at 160 k-points): 18 s on 4 vCPUs (AMD EPYC).", "Together these used 18 vCPU-minutes."]}}